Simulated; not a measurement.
{"formula": "K3Ra2UO6", "space_group": "C2/m", "property": "Bader charges", "method": {"name": "r²SCAN+U (U = 1 eV on uranium), with Bader's analysis of the density", "program": "our DFT code", "known_error": "In our tests on over 100 crystals, our DFT code's and VASP's mean charges of an element differed by 0.01 e in the median, and by about 0.3 e at most, in perchlorates, where our DFT code's match a calculation with all the electrons."}, "notes": ["A Bader charge is not an oxidation state: in a salt it's usually smaller, and in an alloy it also counts how the atoms share the space.", "Our own script averages the atoms' charges, and gives any maximum of the density on a bond between two like atoms of a non-metal or metalloid to those atoms.", "The values leave out spin–orbit coupling.", "The remaining notes are on the crystal's structure and ground state.", "Nearly all the compounds of Ra from which the hull is built are copies of like elements' compounds, so a missing competing phase is likelier than usual.", "The ground state's moments on uranium are the spins alone, without the orbital moments that spin–orbit coupling brings. The real moments on uranium, and their order, may be quite different, or they may vanish.", "In our tests on UO₂, CeO₂ and CeF₃, the gap in r²SCAN+U was about 1 to 3 eV too narrow (against the measured gaps in Chen and Kaltsoyannis, J. Phys. Chem. C 126, 11426, 2022; Lukens et al., Chemical Science, 2023; and Itoh et al., Journal of Luminescence, 2009).", "With spin–orbit coupling a gap in r²SCAN+U is usually too narrow, so it needn't be nearer the real one than the gap without.", "r²SCAN+U can choose the wrong magnetic order, or give one to a crystal that really has none."], "caution": "The crystal's structure or ground state is in some doubt; see the notes after the results.", "values": {"mean_charges_e": {"K": 0.82, "Ra": 1.56, "U": 2.71, "O": -1.38}, "mean_basin_volumes_Å3": {"K": 21.0, "Ra": 28.9, "U": 15.8, "O": 17.7}}, "structure": {"cell": {"a": 6.701, "b": 11.711, "c": 6.58, "beta": 109.97}, "sites": [["K", "2a", 0, 0, 0], ["K", "4g", 0, 0.3476, 0], ["Ra", "4h", 0, 0.1679, 0.5], ["U", "2d", 0, 0.5, 0.5], ["O", "4i", 0.2916, 0, 0.6933], ["O", "8j", 0.2005, 0.3659, 0.7005]], "relaxed_in": "r²SCAN+U (U = 1 eV on uranium)", "starting_structure": "a guess, made by putting other elements into another crystal's structure, with its cell estimated from like compounds, by learned potentials and a fit to DFT's volumes"}, "ground_state": {"method": "r²SCAN+U", "program": "our DFT code", "energy_above_hull_meV_per_atom": 0, "magnetic_order": "ferromagnetic", "kind_of_order_is_decided_in_this_method": false}, "notes_on_the_results": {"notes": ["The remaining notes are on the crystal's structure and ground state.", "The magnetic order is undecided, since the lowest states are too close to rank with confidence."]}, "run_times": {"this_property": ["Our DFT code, r²SCAN+U single point with Bader charges (12 atoms, 192 k-points, spin-polarised): 43 s on 16 vCPUs (Intel Xeon)."]}}